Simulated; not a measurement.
{"formula": "AgZn(SeO4)2", "space_group": "C2/m", "property": "effective masses", "method": {"name": "r²SCAN without spin–orbit coupling or phonons, as the bare bands' conductivity masses, averaged over each edge's carriers at 300 K", "program": "The DFT code and BoltzTraP2 26.3.1", "known_error": "We have no test on magnets or on bands as narrow as its electrons', whose masses depend strongly on the functional, and whose real carriers often hop as small polarons."}, "notes": ["A carrier's mass is the harmonic mean over directions.", "The distance to the next band is the least at one k-point, among the states within 0.1 eV of the edge.", "The masses are averaged over magnetic domains.", "The moments are held in their order, which a real crystal may have lost at 300 K. Another order, even of nearly the same energy, can halve or double a heavy mass.", "The remaining notes are on the crystal's structure and ground state.", "r²SCAN can choose the wrong magnetic order, or give one to a crystal that really has none."], "caution": "Some of these results are doubtful; see the notes after them.", "structure": {"cell": {"a": 8.257, "b": 5.569, "c": 6.933, "beta": 92.29}, "sites": [["Ag", "2a", 0, 0, 0], ["Zn", "2c", 0, 0, 0.5], ["Se", "4i", 0.3505, 0, 0.2685], ["O", "4i", 0.2379, 0, 0.4558], ["O", "4i", 0.2524, 0, 0.0556], ["O", "8j", 0.0315, 0.2582, 0.7251]], "relaxed_in": "r²SCAN", "starting_structure": "a calculated one, made by putting other elements into a structure from the Materials Project or the Crystallography Open Database and relaxing it with the learned potential PET-OMat"}, "values": {"electron_mass_mₑ": 3.9, "electron_masses_by_direction_mₑ": {"at 12° from the normal to the bc plane": 2.6, "along b": 4.8, "at 12° from c": 5.8}, "electron_density_of_states_mass_mₑ": 4.4, "effective_density_of_conduction_states_at_300_K_per_cm3": 2.3e+20, "distance_to_the_next_conduction_band_of_its_spin_eV": 2.29, "hole_mass_mₑ": 2.0, "hole_masses_by_direction_mₑ": {"normal to the ab plane": 1.6, "along b": 1.8, "along a": 3.1}, "hole_density_of_states_mass_mₑ": 2.0, "effective_density_of_valence_states_at_300_K_per_cm3": 6.9e+19, "distance_to_the_next_valence_band_of_its_spin_eV": 0.02}, "ground_state": {"method": "r²SCAN", "program": "dft", "energy_above_hull_meV_per_atom": 17, "magnetic_order": "antiferromagnetic"}, "notes_on_the_results": {"notes": ["The gap of these bands, 0.48 eV, is well under HSE06's, 1.82, so their edges may be other states than the real ones, or have other shapes.", "The magnetic cell is twice as large as the crystal's primitive cell. That folds the bands, so the next band can be the same one, brought from another wavevector.", "The remaining notes are on the crystal's structure and ground state.", "Without a U, the gap in r²SCAN of a compound with moments on an open d shell can be several times too narrow."]}, "run_times": {"this_property": ["r²SCAN single point with band energies, 6 runs (24 atoms, 144 k-points, spin-polarised): from 40 s (bands at 1 k-point) to 84 s (bands at 320 k-points) on 16 vCPUs (AMD EPYC), summing to 6.2 min.", "BoltzTraP2, band interpolation and Boltzmann transport (24 atoms, 8 bands, 574 irreducible k-points): 8 s on 4 vCPUs (Intel Xeon).", "Together these used 99 vCPU-minutes."]}}